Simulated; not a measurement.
{"formula": "Sr2CaMoO6", "space_group": "P2_1/c", "property": "dielectric response", "method": {"name": "r²SCAN perturbation theory, at 0 K", "program": "dft", "known_error": "In our tests against measurements, in r²SCAN, electronic permittivities under 5, in transition metals' compounds, were typically 10% off (4 crystals), and static ones from 20 to 40 were 16% off (20, mostly measured at room temperature)."}, "notes": ["The indices and the reflectance, at normal incidence, hold well below the gap and above the vibrations, and the polarisability is by Clausius and Mossotti's relation. A single permittivity is a mean over directions, and the single index and the reflectance follow from the mean electronic permittivity. The principal indices are listed lowest first, and the birefringence is their spread.", "Tensors have x along a and y in the plane of a and b, and a Born tensor is that of the atom at its site's listed position, with a row for each direction of the field. An element's sites are numbered in the structure's order.", "The listed frequencies are harmonic, at Γ and transverse, with each degenerate set given once. Stability away from Γ wasn't calculated.", "The remaining notes are on the crystal's structure and ground state.", "The gap in r²SCAN is typically 20 to 30% too narrow, by our tests."], "structure": {"cell": {"a": 5.749, "b": 5.871, "c": 9.979, "beta": 124.98}, "sites": [["Sr", "4e", 0.2583, 0.044, 0.7486], ["Ca", "2a", 0, 0, 0], ["Mo", "2d", 0.5, 0, 0.5], ["O", "4e", 0.191, 0.0268, 0.2733], ["O", "4e", 0.2714, 0.687, 0.04], ["O", "4e", 0.3644, 0.2322, 0.0475]], "relaxed_in": "r²SCAN", "starting_structure": "a measured one from the Crystallography Open Database"}, "values": {"static_permittivity": 22.7, "electronic_permittivity": 4.29, "ionic_permittivity": 18.4, "refractive_index": 2.07, "principal_refractive_indices": [2.058, 2.075, 2.079], "birefringence": 0.022, "reflectance_below_the_gap": 0.122, "electronic_polarisability_Å3_per_formula_unit": 17.2, "static_permittivity_tensor": [[21.4, 0, 0.1], [0, 22.1, 0], [0.1, 0, 24.7]], "electronic_permittivity_tensor": [[4.29, 0, -0.04], [0, 4.31, 0], [-0.04, 0, 4.27]], "born_charges_e": [{"site": "Sr", "mean": 2.5, "tensor": [[2.55, -0.14, -0.14], [-0.17, 2.5, 0.1], [0.07, 0.21, 2.45]]}, {"site": "Ca", "mean": 3.1, "tensor": [[3.05, -0.28, 0.39], [0.23, 3.14, 0.04], [-0.34, 0.12, 3.1]]}, {"site": "Mo", "mean": 7.23, "tensor": [[7.25, -0.2, -0.13], [-0.16, 7.2, -0.13], [-0.08, -0.04, 7.23]]}, {"site": "O1", "mean": -2.56, "tensor": [[-1.92, -0.02, -0.6], [-0.07, -1.69, 0.24], [-0.57, 0.24, -4.07]]}, {"site": "O2", "mean": -2.54, "tensor": [[-3.3, 1.14, 0.29], [1.11, -2.56, -0.24], [0.36, -0.18, -1.76]]}, {"site": "O3", "mean": -2.56, "tensor": [[-2.48, -1.13, 0.32], [-1.18, -3.42, 0.46], [0.36, 0.46, -1.78]]}], "infrared_active_frequencies_cm-1": [85, 95, 97, 115, 134, 143, 147, 152, 159, 203, 217, 225, 233, 234, 250, 262, 266, 272, 278, 298, 326, 338, 352, 357, 395, 400, 446, 532, 537, 551, 556, 560, 598], "permittivity_that_each_adds": [0.01, 0.27, 0.22, 2.56, 0.03, 0.97, 0.27, 1.66, 1.65, 0.76, 0.33, 0.8, 0.8, 0.14, 1.37, 0.0, 0.25, 0.9, 0.52, 0.73, 0.16, 0.6, 0.66, 0.9, 0.03, 0.01, 0.0, 0.16, 0.6, 0.61, 0.05, 0.43, 0.0], "other_optical_frequencies_cm-1": [106, 111, 111, 125, 138, 151, 157, 175, 178, 208, 252, 254, 390, 407, 433, 436, 440, 461, 537, 548, 552, 667, 780, 785], "highest_polar_longitudinal_frequency_cm-1": 732}, "ground_state": {"method": "r²SCAN", "program": "dft", "energy_above_hull_meV_per_atom": 0, "magnetic_order": "none"}, "notes_on_the_results": {"notes": ["Of the 18.4 that the ions add to the mean permittivity, 2.56 comes from the vibration at 115 cm⁻¹ (kinetic energy 49% O, 25% Mo and 19% Sr), 1.66 from that at 152 cm⁻¹ (46% Sr, 34% O and 15% Mo) and 1.65 from that at 159 cm⁻¹ (50% Sr, 25% O and 19% Mo). The lowest vibration that adds 0.1 or more is at 95 cm⁻¹ (82% Sr and 12% Mo), and adds 0.27. The polar vibrations' mean frequency, weighted by what each adds and taken over inverse squares, is 178 cm⁻¹.", "The lowest optical vibration's kinetic energy is 64% Sr, 18% Mo and 16% O, and the highest one's 100% O.", "The structure's symmetry forbids piezoelectricity."]}, "run_times": {"this_property": ["r²SCAN DFPT Γ-point phonons, permittivity and Born charges with their ground state (20 atoms, 60 k-points, 60-point k-mesh for the density and further k-points of its own for the field's response): 63 s on 16 vCPUs (AMD EPYC)."]}}